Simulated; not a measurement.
{"material": "amorphous Ta₅₀Ti₃₀La₂₀ oxide", "nominal_atomic_percent": {"La": 6.35, "O": 68.25, "Ta": 15.87, "Ti": 9.52}, "how_its_cells_were_made": "The learned potential PET-MAD-S 1.6 cooled 6 melts of about 99 atoms (starting temperature 3900 to 4300 K) at 86 to 95 K/ps, with its pressure corrected to DFT's, to 45% of their starting temperature, and then to 300 K in a few ps. VASP, in r²SCAN+rVV10 without spin, then relaxed each glass's atoms and volume at 0 K. Springs kept the hot anions from pairing. So fast a quench leaves more disorder than a real glass has, and the composition may really crystallise or unmix.", "cell": "Number 1 of 6. One cell's values scatter about the glass's.", "atoms_in_the_cell": {"La": 6, "O": 69, "Ta": 16, "Ti": 10}, "structure": {"method": "A learned potential's quench, last relaxed in r²SCAN+rVV10 by our DFT code.", "cubic_cell_side_angstrom": 11.058, "positions_angstrom": {"La": [[7.79, 1.38, 5.69], [10.97, 2.01, 3.44], [2.22, 4.07, 6.92], [7.0, 5.1, 0.59], [0.81, 3.2, 10.38], [4.75, 6.99, 3.95]], "O": [[4.86, 1.15, 5.18], [4.32, 10.15, 8.16], [10.61, 7.75, 8.96], [1.16, 3.88, 2.17], [0.27, 9.01, 4.57], [1.53, 8.91, 6.66], [9.6, 5.19, 8.16], [6.72, 7.61, 1.43], [9.24, 3.52, 5.8], [7.52, 9.98, 1.53], [7.49, 3.91, 2.71], [9.67, 8.82, 0.29], [7.89, 6.52, 10.04], [3.89, 9.96, 5.61], [10.16, 0.85, 5.53], [9.98, 4.29, 3.32], [9.57, 3.0, 9.72], [1.49, 0.05, 5.02], [6.94, 10.97, 4.0], [3.8, 3.12, 2.6], [5.06, 9.3, 3.17], [5.23, 0.03, 1.17], [4.99, 5.45, 9.95], [0.55, 6.89, 2.3], [0.11, 1.52, 0.98], [6.75, 3.48, 5.01], [6.34, 10.61, 6.76], [4.49, 4.77, 7.62], [3.01, 3.07, 9.15], [7.77, 6.1, 4.41], [5.27, 2.12, 7.95], [8.07, 7.05, 6.94], [2.65, 1.05, 0.33], [5.98, 7.76, 8.22], [10.73, 4.94, 0.24], [1.61, 7.3, 10.87], [1.61, 5.19, 9.2], [8.4, 1.97, 7.81], [0.35, 3.01, 7.77], [6.56, 8.4, 5.1], [5.84, 1.9, 2.65], [1.32, 6.45, 7.06], [6.8, 3.4, 9.74], [2.05, 2.82, 4.65], [4.04, 7.29, 6.45], [8.93, 8.5, 3.41], [3.13, 7.65, 8.78], [0.71, 10.19, 10.45], [6.82, 0.35, 9.31], [9.21, 9.41, 5.98], [4.23, 4.63, 4.56], [2.03, 9.36, 1.75], [2.43, 8.03, 4.08], [5.71, 9.23, 10.34], [0.31, 10.76, 2.7], [4.05, 7.94, 1.14], [10.78, 10.41, 7.95], [4.72, 2.74, 0.08], [8.73, 1.44, 3.18], [2.94, 0.6, 2.97], [2.92, 1.37, 6.75], [10.24, 6.88, 5.3], [5.53, 5.3, 2.45], [3.0, 5.96, 2.38], [8.93, 6.3, 1.65], [7.69, 1.76, 0.63], [9.27, 0.3, 10.08], [8.29, 9.08, 8.82], [1.6, 5.47, 4.72]], "Ta": [[10.04, 9.79, 9.63], [10.89, 10.31, 6.07], [8.43, 7.78, 5.21], [8.57, 8.17, 1.64], [1.18, 11.04, 0.96], [7.37, 0.74, 2.18], [4.14, 1.55, 1.43], [5.48, 9.09, 1.15], [5.64, 3.71, 3.47], [8.04, 1.9, 9.77], [4.8, 3.5, 9.24], [6.43, 9.75, 8.62], [8.92, 6.86, 8.6], [2.51, 4.45, 3.34], [4.62, 6.56, 8.39], [1.02, 7.23, 5.35]], "Ti": [[3.33, 8.9, 7.01], [2.14, 7.48, 1.46], [5.67, 10.0, 4.78], [4.57, 0.7, 7.08], [10.62, 5.41, 1.9], [2.98, 1.22, 4.85], [8.41, 4.42, 4.29], [9.69, 3.4, 7.65], [1.7, 9.78, 3.63], [1.34, 6.87, 9.05]]}}, "density": {"method": "The volume that VASP's r²SCAN+rVV10 gave after the learned potential's quench.", "known_error": "It was 4% from the measured density (root mean square) in 45 oxide glasses and dense films.", "g_per_cm3": 6.52}, "thermal_conductivity": {"method": "Calculated by the harmonic theory of Allen and Feldman, in r²SCAN+rVV10 without spin, by our plane-wave PAW DFT code. That relaxed the cell's atoms again at its volume, to 0.003 eV/Å, and found its force constants by perturbation theory, at 500 eV and Γ. They were interpolated to 4×4×4 wavevectors, with the long-ranged forces of the Born charges. A mode's diffusivity sums its couplings to the others by the heat flux, and we gave that sum's delta function a Gaussian's standard deviation of 1.1 meV, which is four spacings of the lower half of the modes. The modes have Bose–Einstein statistics, and the structure is frozen at every temperature. Anharmonicity, the long free paths of sound waves, any electrons' heat and a film's interfaces are left out.", "known_error": "It usually reads low, and it failed its check on films. For about 55 bulk oxide glasses at room temperature, it gave a median 0.8 of the measured value, and 0.65 to 1.1 for eight in ten. About a quarter of those were measured as diffusivities, which we multiplied by our own heat capacities. For 19 oxide and nitride films the median was 0.8 too, but that range was 0.5 to 1.6, and it predicted the changes between one laboratory's films no better than assuming none. In–Zn and In–Ga–Zn oxides read 0.45 to 0.75, and no oxide of Hf or Zr could be checked. Other temperatures are nearly unchecked, and the cold values can be much lower still, as Si₃N₄'s was at 100 K.", "cautions": ["Some of these results are doubtful; see the notes after them."], "at_300_k_w_per_m_k": 0.774, "along_x_y_and_z_at_300_k_w_per_m_k": [0.715, 0.798, 0.809], "by_temperature_w_per_m_k": {"100 K": 0.4, "150 K": 0.546, "200 K": 0.649, "250 K": 0.722, "300 K": 0.774, "400 K": 0.84, "500 K": 0.878, "600 K": 0.901}, "notes_on_the_results": {"cautions": ["In this cell, some interpolated modes away from Γ are imaginary, and are left out."]}}, "dielectric_response": {"method": "Perturbation theory in r²SCAN+rVV10 by our DFT code, on a shifted 2×2×2 mesh, with the ions' part from the harmonic modes at Γ. One soft mode can dominate that part in a cell.", "known_error": "These weren't themselves checked against measurements. In 356 oxide cells both constants were a median 2% above those of a method in VASP, whose static constant erred by about 25% against measured oxides. That one was 1.6 to 1.8 times too high for five of nine films with much La or Zr, and only 0.4 to 0.6 of the four highest measured constants, those of Nb₂O₅, SrTa₂O₆, LaLuO₃ and a bismuth borate.", "electronic_dielectric_constant": 4.57, "static_dielectric_constant": 27.7, "mean_born_charges_e": {"La": 4.54, "O": -2.55, "Ta": 6.3, "Ti": 4.81}}, "run_times": ["r²SCAN+rVV10 relaxation, perturbation theory with a field and Allen–Feldman sums in our DFT code (101 atoms): 703 s on 16 vCPUs (AMD EPYC)."]}